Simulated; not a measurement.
{"formula": "La2SiO4(CN2)", "space_group": "P2_1/c", "property": "band gap", "method": {"name": "HSE06, without phonons or spin–orbit coupling, but for the values that name the coupling", "program": "dft"}, "notes": ["Coordinates of k are in the reciprocal axes of the conventional cell."], "values": {"band_gap_eV": 5.52, "gap_type": "indirect", "valence_top_at": "zone-boundary point k = (0.5, 0, 0)", "conduction_bottom_at": "Γ", "least_direct_gap_eV": 5.63, "least_direct_gap_at": "zone-boundary point k = (0.5, 0, 0)", "band_gap_with_spin_orbit_eV": 5.49}, "structure": {"cell": {"a": 6.521, "b": 12.83, "c": 6.663, "beta": 105.29}, "sites": [["La", "4e", 0.0296, 0.1455, 0.3288], ["La", "4e", 0.4128, 0.5987, 0.7188], ["Si", "4e", 0.0919, 0.0994, 0.811], ["C", "4e", 0.4736, 0.6524, 0.2337], ["O", "4e", 0.0246, 0.6656, 0.5425], ["O", "4e", 0.1062, 0.5517, 0.8704], ["O", "4e", 0.222, 0.18, 0.7022], ["O", "4e", 0.2536, 0.007, 0.9122], ["N", "4e", 0.3708, 0.7048, 0.3266], ["N", "4e", 0.4261, 0.0982, 0.3593]], "relaxed_in": "r²SCAN", "starting_structure": "a calculated one from the Materials Project"}, "ground_state": {"method": "r²SCAN", "program": "dft", "energy_above_hull_meV_per_atom": 0, "band_gap_eV": 4.31, "magnetic_order": "none"}, "notes_on_the_results": {"notes": ["The gap with spin–orbit coupling is HSE06's, less the 0.03 eV that the coupling takes from the gap in r²SCAN on this structure."], "on_the_method": {"known_error": "In our tests on crystals other than halides to which it gave 4 to 6 eV, HSE06 missed 14 measured band gaps by 0.4 eV on average, nearly always too narrow, and 28 edges of absorption by as much, either way."}}, "run_times": {"this_property": ["HSE06 single point with band energies (40 atoms, 12 k-points, bands at 3 k-points): 40 s on 16 vCPUs (Intel Xeon).", "r²SCAN+SOC single point with band energies (40 atoms, 18 k-points, with a search for the band edges over many further k-points): 60 s on 16 vCPUs (AMD EPYC).", "Together these used 27 vCPU-minutes.", "Of these, the runs added for a study of the band edges with spin–orbit coupling (methods run: r²SCAN+SOC) used 16 vCPU-minutes.", "A calculation may also rest on runs that weren't added for it."]}}